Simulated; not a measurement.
{"formula": "Hf3Zr3MnBi2", "space_group": "P-62m", "property": "magnetic ground state among collinear orders", "method": {"name": "r²SCAN", "program": "dft", "known_error": "On metals of V to Ni other than oxides and halides in our tests, it told rightly whether a magnet has a net moment or is an antiferromagnet in 82 of 96, made strong magnets' net moments 14% too large on average, and gave moments to 13 of 22 that have no magnetic order. Its competing phases and elements may have used any of our builds. Put on one zero, their energies agreed within 0.13 meV per atom in nine of ten, but about one magnetic run in fifty ended in another state."}, "notes": ["The moments are spins alone, and a site's is that within a sphere whose radius is about 0.4 of its atom's shortest bond.", "The values with spin–orbit coupling rest on a further run, with no atom moved and the spins started along c. All the others leave it out.", "Plain r²SCAN's moments in the antiferromagnetic metals that we tested were about right where the measured ones are large, but 1 to 2 μB too high where those are about 2 μB or less. Plain r²SCAN also gives moments, small or large, to many metals that have no magnetic order."], "caution": "Some of these results are doubtful; see the notes after them.", "values": {"magnetic_order": "antiferromagnetic", "kind_of_order_is_decided_in_this_method": true, "net_moment_μB_per_formula_unit": 0.0, "site_moments_μB": {"Hf": [0.05, -0.05], "Zr": [0.03, -0.03], "Mn": [2.87, -2.87]}, "with_spin_orbit": {"sizes_of_spin_moments_μB": {"Mn": 2.87}}, "without_it_on_the_same_k_points": {"sizes_of_spin_moments_μB": {"Mn": 2.87}}, "list_of_orders": [{"order": "the ground state's order (spins opposed in none of the Mn–Mn pairs at 3.83 Å and 2/3 at 7.77 Å)", "energy_meV_per_magnetic_atom": -1.8}, {"order": "parallel spins", "energy_meV_per_magnetic_atom": 0}, {"order": "spins opposed in none of the Mn–Mn pairs at 3.83 Å and 1/3 at 7.77 Å", "energy_meV_per_magnetic_atom": 2.7}, {"order": "spins opposed in half of the Mn–Mn pairs at 3.83 Å and none at 7.77 Å", "energy_meV_per_magnetic_atom": 51}, {"order": "spins opposed in all of the Mn–Mn pairs at 3.83 Å and none at 7.77 Å", "energy_meV_per_magnetic_atom": 136}]}, "structure": {"cell": {"a": 7.791, "c": 3.806}, "sites": [["Hf", "3f", 0.2348, 0, 0], ["Zr", "3g", 0.6083, 0, 0.5], ["Mn", "1b", 0, 0, 0.5], ["Bi", "2c", "1/3", "2/3", 0]], "relaxed_in": "r²SCAN", "starting_structure": "a calculated one from the Open Quantum Materials Database"}, "ground_state": {"method": "r²SCAN", "program": "dft", "energy_above_hull_meV_per_atom": 0}, "notes_on_the_results": {"notes": ["By their coarse meshes of k-points, the list's energies can be several meV off.", "Spins are parallel out to 7.61 Å, and opposed in 2/3 of the Mn–Mn pairs at 7.79 Å and in 2/3 at 8.67 Å. The spins form alternating (100) layers, 6.7 Å apart.", "This is the lowest state found from seven collinear starts. The list's distances and energies, per Mn, are from rougher runs with fewer k-points, on the structure relaxed from parallel spins. With the two compared states relaxed and with the full k-points, this state lies 14.7 meV per Mn below parallel spins. The list leaves out further states, from +155 up."]}}